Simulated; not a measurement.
{"formula": "HoPdGe", "space_group": "Imm2", "property": "orbital make-up of the electronic states", "method": {"name": "r²SCAN, with Löwdin's projections of the states", "program": "our DFT code", "known_error": "In our tests on 61 crystals, our DFT code and VASP agreed within 0.05 eV on a centre and 1 point on a share nine times in ten, but another choice of orbitals often changes a share by 10 to 60% of itself, and typically moves a centre by 0.1 eV, or by 0.3 for an early metal's d and 0.7 for a metal's p."}, "notes": ["Our DFT code projects the states on free atoms' orbitals, made orthogonal by Löwdin's method, and our own script averages over energy, so counts and shares are approximate.", "A shell's centre is the mean energy of the middle 80% of its filled states, over all its element's atoms, and its marks are the means around their 10% and 90% points. Its count includes its share of the bonds, so a formally empty shell has one too.", "Energies are from the Fermi level, and states are counted down to −12 eV, or −17 for Ho 5d, Ge 4s and Ge 4p. A shell may have gaps between its marks, so its centre is a mean and needn't be a level. Weight in a distant band can pull a mark far out, and the centre too.", "Densities of states are of both spins, and are converged to about 5%, except beside narrow peaks and in dips. Those at the Fermi level are averaged over about 0.1 eV, so beside a steep edge they take in its tail.", "The rest of the states lies in shells that aren't named, such as most elements' outer s, or in no orbital, as between the atoms. Most metals' empty p shells aren't projected on, so their neighbours' counts and shares take in part of that weight.", "The d shell of Ho is wide enough to take in part of the neighbours' states, so its weight in the filled states and at the Fermi level can be too high.", "The remaining notes are on the crystal's structure and ground state.", "Ho is calculated as trivalent, with its 4f electrons held in the core, so their moment and levels are left out. Its PAW file is pslibrary's, regenerated with an added f projector that was set by agreement with VASP."], "values": {"filled_shells": {"Ho 5d": {"electrons_per_atom": 2.1, "centre_eV": -2.75, "lower_mark_eV": -7.4, "upper_mark_eV": -0.5}, "Pd 4d": {"electrons_per_atom": 9.2, "centre_eV": -3.59, "lower_mark_eV": -4.8, "upper_mark_eV": -2.1}, "Ge 4s": {"electrons_per_atom": 1.3, "centre_eV": -8.96, "lower_mark_eV": -10.2, "upper_mark_eV": -4.1}, "Ge 4p": {"electrons_per_atom": 3.1, "centre_eV": -2.93, "lower_mark_eV": -5.2, "upper_mark_eV": -0.7}}, "states_at_the_fermi_level_per_eV_per_atom": 0.36, "mean_states_per_eV_per_atom_in_ranges_from_the_fermi_level": {"−1.5 to 0 eV": 0.53, "−0.3 to 0 eV": 0.32, "0 to 0.3 eV": 0.32, "0 to 1.5 eV": 0.43}, "shares_at_the_fermi_level_percent": {"Ho 5d": 38, "Ge 4p": 35, "Pd 4d": 19, "Ge 4s": 1, "the rest": 6}, "states_at_the_fermi_level_per_eV_per_atom_of_its_element": {"Ho 5d": 0.41, "Pd 4d": 0.2, "Ge 4s": 0.016, "Ge 4p": 0.38}}, "structure": {"cell": {"a": 4.362, "b": 20.842, "c": 7.56}, "sites": [["Ho", "2a", 0, 0, 0], ["Ho", "2b", 0, 0.5, 0.0814], ["Ho", "4d", 0, 0.1672, 0.0735], ["Ho", "4d", 0, 0.3334, 0.999], ["Pd", "4d", 0, 0.1045, 0.7062], ["Pd", "4d", 0, 0.2669, 0.3658], ["Pd", "4d", 0, 0.4274, 0.7104], ["Ge", "4d", 0, 0.0647, 0.3794], ["Ge", "4d", 0, 0.2359, 0.695], ["Ge", "4d", 0, 0.407, 0.378]], "relaxed_in": "r²SCAN", "starting_structure": "a calculated one from the Materials Project"}, "ground_state": {"method": "r²SCAN", "program": "our DFT code", "energy_above_hull_meV_per_atom": 0, "magnetic_order_without_4f_moments": "none"}, "notes_on_the_results": {"notes": ["Within 1.5 eV of the Fermi level the density of states, per eV and atom and averaged over about 0.1 eV, is highest (0.82) at −1.45 eV. Within 1.5 eV of the Fermi level it is lowest (0.21) at +0.40 eV."]}, "run_times": {"this_property": ["Our DFT code, r²SCAN single point with density of states (18 atoms, 8×8×8 k-mesh, 15×15×15 k-mesh for the density of states): 6.0 min on 16 vCPUs (AMD EPYC)."]}}